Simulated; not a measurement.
{"formula": "La2Pr2O4Se3", "space_group": "Amm2", "property": "band gap", "method": {"name": "HSE06, without phonons or spin–orbit coupling", "program": "our DFT code", "known_error": "In our tests on six semiconductors with 4f electrons in the core, HSE06's gap was narrower than the measured one, mostly an edge of absorption, by 0.35 eV on average and by up to 0.6."}, "notes": ["HSE06's band edges were sought on its k-mesh, at points where the ground state's bands lie at or near their edges, and where its own levels pointed to a narrower gap. So a place that symmetry doesn't fix is usually taken from those bands, and is only rough.", "Real 4f levels can lie within the gap, and absorb light below it.", "Coordinates of k are in the reciprocal axes of the conventional cell.", "The remaining notes are on the crystal's structure and ground state.", "Pr is calculated as trivalent, with its 4f electrons held in the core, so their moment and levels are left out. Its PAW file is pslibrary's, regenerated with an added f projector that was set by agreement with VASP.", "Pr's filled 4f level can really lie above the anions' bands, and narrow the gap greatly. Pr₂O₃'s measured optical gap is 3.9 eV (quoted by Boust et al., arXiv:2110.00400), while in our test HSE06 gave 5.3 with Pr's 4f shell frozen."], "structure": {"cell": {"a": 8.551, "b": 4.08, "c": 13.171}, "sites": [["La", "2a", 0, 0, 0], ["La", "2b", 0.5, 0, 0.0185], ["Pr", "4c", 0.236, 0, 0.6846], ["O", "2a", 0, 0, 0.5865], ["O", "2b", 0.5, 0, 0.6162], ["O", "4c", 0.244, 0, 0.0888], ["Se", "2a", 0, 0, 0.3081], ["Se", "4c", 0.3547, 0, 0.3542]], "relaxed_in": "r²SCAN", "starting_structure": "a calculated one from the Open Quantum Materials Database"}, "values": {"band_gap_eV": 2.23, "gap_type": "indirect", "valence_top_at": "near k = (0.5, 0.37, 0.96)", "conduction_bottom_at": "zone-boundary point k = (0.5, 0, 0)", "least_direct_gap_eV": 2.3, "least_direct_gap_at": "zone-boundary point k = (0.5, 0, 0)"}, "ground_state": {"method": "r²SCAN", "program": "our DFT code", "energy_above_hull_meV_per_atom": 0, "band_gap_eV": 1.8, "magnetic_order_without_4f_moments": "none"}, "run_times": {"this_property": ["Our DFT code, HSE06 single point with band energies (11 atoms, 48 k-points, bands at 2 k-points): 3.3 min on 16 vCPUs (Intel Xeon)."]}}